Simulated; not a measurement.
{"formula": "Ca3MnO4", "space_group": "C2/m", "property": "dielectric response", "method": {"name": "r²SCAN+U (U = 1.7 eV on Mn) finite displacements for the vibrations and the Born charges, by forces and Berry phases, and HSE06 perturbation theory for the electronic permittivity, at 0 K, in its magnetic order and averaged over that order's domains", "program": "dft", "known_error": "In our tests of this method on magnetic insulators in which HSE06 gave a value, most of them with a U, the electronic permittivity was typically 5% from the measured one (12 crystals, whose mean errors reached 10%), and the static one typically 7% (15, many measured at room temperature, whose mean errors reached 21%)."}, "notes": ["Perturbation theory here doesn't take r²SCAN with spin, so the electronic permittivity is HSE06's, on the same structure.", "The indices and the reflectance, at normal incidence, hold well below the gap and above the vibrations, and the polarisability is by Clausius and Mossotti's relation. A single permittivity is a mean over directions, and the single index and the reflectance follow from the mean electronic permittivity. The principal indices are listed lowest first, and the birefringence is their spread.", "Tensors have x along a and y in the plane of a and b, and a Born tensor is that of the atom at its site's listed position, with a row for each direction of the field. An element's sites are numbered in the structure's order.", "The listed frequencies are harmonic, at Γ and transverse, with each degenerate set given once. Stability away from Γ wasn't calculated.", "The remaining notes are on the crystal's structure and ground state.", "In our tests on oxides of divalent Mn or Ni, the gap in r²SCAN with a U was mostly too narrow, by up to 1.8 eV.", "r²SCAN+U can choose the wrong magnetic order, or give one to a crystal that really has none."], "structure": {"cell": {"a": 11.007, "b": 3.331, "c": 5.77, "beta": 99.89}, "sites": [["Ca", "2a", 0, 0, 0], ["Ca", "4i", 0.2489, 0, 0.7458], ["Mn", "2d", 0, 0.5, 0.5], ["O", "4i", 0.1198, 0, 0.3805], ["O", "4i", 0.3754, 0, 0.131]], "relaxed_in": "r²SCAN+U (U = 1.7 eV on Mn)", "starting_structure": "a calculated one from the Materials Project"}, "values": {"static_permittivity": 18.5, "electronic_permittivity": 3.59, "ionic_permittivity": 14.9, "refractive_index": 1.9, "principal_refractive_indices": [1.889, 1.896, 1.901], "birefringence": 0.011, "reflectance_below_the_gap": 0.096, "electronic_polarisability_Å3_per_formula_unit": 11.5, "static_permittivity_tensor": [[16.7, 0, 1.3], [0, 19.3, 0], [1.3, 0, 19.6]], "electronic_permittivity_tensor": [[3.58, 0, 0.01], [0, 3.61, 0], [0.01, 0, 3.59]], "born_charges_e": [{"site": "Ca1", "mean": 2.36, "tensor": [[2.25, 0, -0.11], [0, 2.33, 0], [-0.1, 0, 2.5]]}, {"site": "Ca2", "mean": 2.38, "tensor": [[2.47, 0, 0.03], [0, 2.33, 0], [0.03, 0, 2.33]]}, {"site": "Mn", "mean": 2.27, "tensor": [[2.17, 0, 0.06], [0, 2.44, 0], [0.06, 0, 2.22]]}, {"site": "O1", "mean": -2.35, "tensor": [[-2.35, 0, 0.03], [0, -2.42, 0], [0.04, 0, -2.27]]}, {"site": "O2", "mean": -2.35, "tensor": [[-2.33, 0, -0.04], [0, -2.3, 0], [-0.05, 0, -2.43]]}], "infrared_active_frequencies_cm-1": [116, 134, 179, 198, 247, 256, 275, 297, 352, 367, 374, 447], "permittivity_that_each_adds": [1.68, 2.16, 0.99, 0.01, 2.02, 2.79, 2.57, 1.38, 0.77, 0.03, 0.46, 0.09], "other_optical_frequencies_cm-1": [190, 225, 254, 265, 325, 358, 369, 439, 495], "highest_polar_longitudinal_frequency_cm-1": 580}, "ground_state": {"method": "r²SCAN+U", "program": "dft", "energy_above_hull_meV_per_atom": 20, "magnetic_order": "antiferromagnetic"}, "notes_on_the_results": {"notes": ["Of the 14.9 that the ions add to the mean permittivity, 2.79 comes from the vibration at 256 cm⁻¹ (kinetic energy 74% O and 26% Ca), 2.57 from that at 275 cm⁻¹ (57% O and 40% Ca) and 2.16 from that at 134 cm⁻¹ (60% Mn, 24% Ca and 16% O). The lowest vibration that adds 0.1 or more is at 116 cm⁻¹ (76% Mn and 16% Ca), and adds 1.68. The polar vibrations' mean frequency, weighted by what each adds and taken over inverse squares, is 190 cm⁻¹.", "The lowest optical vibration's kinetic energy is 76% Mn and 16% Ca, and the highest one's 99% O.", "The structure's symmetry forbids piezoelectricity.", "For comparison, the crystal was relaxed again and calculated wholly in PBEsol, with a U of 3.9 eV on Mn. Its volume there is 1.3% smaller. Its gap on the k-mesh is then 3.37 eV. That gives a mean electronic permittivity of 4.10 and a static one of 19.7, with the lowest vibration at 117 cm⁻¹. That relaxation, and any run in PBEsol with phonons or Berry phases, count in this record's times, but not in its values."]}, "run_times": {"this_property": ["r²SCAN+U finite-difference Γ-point phonons with their ground state (16 atoms, 48 k-points, spin-polarised): 3.7 min on 16 vCPUs (AMD EPYC).", "r²SCAN+U single point with Berry-phase polarisation, 25 runs (16 atoms, 4×4×4 k-mesh, spin-polarised): 11 to 22 s each on 16 vCPUs (AMD EPYC), summing to 6.0 min.", "HSE06 single point (16 atoms, 18 k-points, spin-polarised): 29 s on 16 vCPUs (AMD EPYC).", "HSE06 DFPT permittivity and Born charges with their ground state (16 atoms, 18 k-points, further k-points of its own for the field's response, spin-polarised): 6.8 min on 16 vCPUs (AMD EPYC).", "PBEsol+U single point, 2 runs (16 atoms, spin-polarised): 17 s (48 k-points) and 66 s (200 k-points) on 4 vCPUs.", "PBEsol+U relaxation (16 atoms, 48 k-points, spin-polarised, 5 steps): 46 s on 4 vCPUs (Intel Xeon Platinum 8124M).", "PBEsol+U single point with band energies, 3 runs (16 atoms, 200 k-points, spin-polarised): from 9 s (bands at 30 k-points) to 72 s (bands at 61 k-points) on 16 vCPUs (AMD EPYC), summing to 1.9 min.", "PBEsol+U DFPT Γ-point phonons, permittivity and Born charges with their ground state (16 atoms, 48 k-points, further k-points of its own for the field's response, spin-polarised): 64 s on 16 vCPUs (AMD EPYC).", "Together these used 5.5 vCPU-hours."]}}